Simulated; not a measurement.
{"formula": "Y4Ir3", "space_group": "R-3m", "property": "plasma frequency and Fermi velocity", "method": {"name": "r²SCAN", "program": "The DFT code and BoltzTraP2 26.3.1", "known_error": "In our tests on 28 metals, its plasma frequencies missed the measured ones by 13% in the median and were mostly too high, most of all in the magnets Fe and FeSn, at 1.7 and 2.6 times the measured."}, "notes": ["BoltzTraP2 interpolated the bands from 1030 irreducible k-points. The sums over the Fermi surface are at 300 K, without spin–orbit coupling. The plasma frequency is Drude's, unscreened. All electrons are taken to have one mean free path λ, which isn't calculated. Correlations that make electrons heavier are left out."], "values": {"plasma_frequency_eV": 3.66, "rms_fermi_velocity_1e5_m_per_s": 4.97, "resistivity_times_mean_free_path_1e-16_ohm_m2": 18.8, "lowest_plasma_frequency_eV": 3.54, "highest_plasma_frequency_eV": 3.72, "resistivity_times_mean_free_path_along_best_axis_1e-16_ohm_m2": 18.2, "resistivity_times_mean_free_path_along_worst_axis_1e-16_ohm_m2": 19.9}, "structure": {"cell": {"a": 4.8, "c": 23.613}, "sites": [["Y", "6c", 0, 0, 0.1255], ["Y", "6c", 0, 0, 0.376], ["Ir", "3a", 0, 0, 0], ["Ir", "6c", 0, 0, 0.25]], "relaxed_in": "r²SCAN", "starting_structure": "a calculated one from the Alexandria database"}, "ground_state": {"method": "r²SCAN", "program": "dft", "energy_above_hull_meV_per_atom": 0, "magnetic_order": "none"}, "notes_on_the_results": {"notes": ["The plasma frequency is 3.72 eV in the ab plane and 3.54 along c, with a root mean square of 3.66. On their own k-mesh, these sums have 0.46 states per eV and atom at the Fermi level.", "The resistivity times λ is 18.2 × 10⁻¹⁶ Ω m² in the ab plane and 19.9 along c, with a harmonic mean of 18.8."]}, "run_times": {"this_property": ["r²SCAN single point with band energies, 2 runs (7 atoms, 256 k-points): 14 s (bands at 58 k-points) and 20 s (bands at 144 k-points) on 4 vCPUs (AMD EPYC).", "r²SCAN single point with band energies, 5 runs (7 atoms, 256 k-points): from 8 s (bands at 320 k-points) to 16 s (bands at 1,030 k-points) on 16 vCPUs (AMD EPYC), summing to 55 s.", "BoltzTraP2, band interpolation and Boltzmann transport, 4 runs (7 atoms, 3 bands): from 3 s (58 irreducible k-points) to 7 s (1,030 irreducible k-points) on 4 vCPUs (AMD EPYC), summing to 17 s.", "Together these used 18 vCPU-minutes."]}}